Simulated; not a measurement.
{"formula": "VFeRuSi", "space_group": "F-43m", "property": "Bader charges", "method": {"name": "r²SCAN, with Bader's analysis of the density", "program": "our DFT code", "known_error": "In our tests on over 100 crystals, our DFT code's and VASP's mean charges of an element differed by 0.01 e in the median, and by about 0.3 e at most, in perchlorates, where our DFT code's match a calculation with all the electrons."}, "notes": ["A Bader charge is not an oxidation state: in a salt it's usually smaller, and in an alloy it also counts how the atoms share the space.", "Our own script averages the atoms' charges, and gives any maximum of the density on a bond between two like atoms of a non-metal or metalloid to those atoms.", "Electrons between the atoms, as in an electride, count as an atom's unless the density has a maximum there.", "The remaining notes are on the crystal's structure and ground state.", "r²SCAN puts the magnetic metals Cr, Fe and Co too low in energy beside many of their compounds, so one that has been made can seem unstable, most of all where that element is among its competing phases.", "r²SCAN can give a metal moments that are too large, or that the real one lacks, and can choose the wrong order."], "caution": "The crystal's structure or ground state is in some doubt; see the notes after the results.", "values": {"mean_charges_e": {"V": 1.1, "Fe": -0.09, "Ru": -1.07, "Si": 0.05}, "mean_basin_volumes_Å3": {"V": 9.0, "Fe": 11.2, "Ru": 16.4, "Si": 12.1}}, "structure": {"cell": {"a": 5.797}, "sites": [["V", "4a", 0, 0, 0], ["Fe", "4c", 0.25, 0.25, 0.25], ["Ru", "4d", 0.75, 0.75, 0.75], ["Si", "4b", 0.5, 0.5, 0.5]], "relaxed_in": "r²SCAN", "starting_structure": "a calculated one from the Open Quantum Materials Database"}, "ground_state": {"method": "r²SCAN", "program": "our DFT code", "energy_above_hull_meV_per_atom": 38, "magnetic_order": "antiferromagnetic"}, "notes_on_the_results": {"notes": ["The remaining notes are on the crystal's structure and ground state.", "In its magnetic order, a distortion strains the crystal by up to 1.9%, which is averaged out in the structure that is given."]}, "run_times": {"this_property": ["Our DFT code, r²SCAN single point with Bader charges (8 atoms, 864 k-points, spin-polarised): 2.1 min on 4 vCPUs (AMD EPYC)."]}}